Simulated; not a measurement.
{"property": "migration barrier of a dopant or an impurity", "host": "La2O3", "host_structure": "hexagonal", "guest": "Mo", "defect": "interstitial Mo", "charge": 6, "unpaired_electrons": 0, "choice_of_charge": "A rough first look in r²SCAN tried the charges +6, +5, +4, +3 and +2. This one was taken as the lowest of those over part of the gap. It needn't be the stable one at a given Fermi level.", "definition": "The highest point of the lowest path that was found on which the guest can travel without end in at least one direction, counted from the defect's lowest form (a form is a relaxed local minimum), at a fixed charge and spin. As for diffusion in equilibrium, the path needn't pass through that form, though a guest that starts there has to get out of it first. The guest may take a host atom's site while that atom stays beside it (within 3.3 Å for the lowest form, unless the path has a lower one, and about 4.7 Å on the way, or 0.3 Å more in the larger cell). It leaves out the energy to form the defect, and any trapping at others.", "method": "Plane-wave PAW DFT in our DFT code, on the host's r²SCAN lattice, with the supercell fixed and all atoms free. Forms were relaxed from many starts and joined by climbing-image elastic bands, in r²SCAN at 420 eV, in 90 sites with one mean-value k-point. The search then went on from its low forms and hops in 240 sites with the Γ point. In all it took 271 relaxations and 196 bands in r²SCAN. r²SCAN's barrier is from single points on the deciding structures, at 520 eV with one mean-value k-point. HSE06's adds to each of those the change from r²SCAN to HSE06 in the 90-site cell, where both relaxed the forms and the bands. HSE06 had no search of its own. The barrier has no spin polarisation. Single points at 420 eV, with the searches' k-points, then tested the lowest form and the highest saddle against r²SCAN's triplet and, if that lay under 2.5 eV above, against a start with opposite spins. Warnings about magnetism can come from those. A charged cell has a uniform background, and no correction, which would nearly cancel in a barrier. There is no zero-point, thermal, spin–orbit or added dispersion term.", "known_errors": "Against measured barriers of interstitials, r²SCAN missed 13 in covalent semiconductors, mostly silicon, by 0.11 eV on average (at worst 0.75 too low); 5 of H, Li and He in TiO₂, SnO₂ and In₂O₃ by 0.42 eV on average (at worst 1.15 too low); and 10 loosely measured ones, most in nitrides, by 0.43 eV on average (at worst 1.15 too low). HSE06 did about as well. None was of a halogen or in HfO₂, ZrO₂ or Al₂O₃, and a measured barrier can include trapping or be along a harder direction. The search can miss a lower form or path. A second one, with other random starts and twice the effort, moved 3 of 97 barriers by over 0.1 eV. VASP, on the same structures, came within 0.02 eV of 18 r²SCAN barriers of closed-shell defects in hosts with a gap, on average, and 0.11 at worst.", "migration_barrier_eV": {"r2SCAN": 1.58, "HSE06": 1.62}, "r2SCAN_barrier_is_for_travel": "within the (0 0 1) plane", "directions": {"about": "These are r²SCAN's as relaxed, and those by extent count from form A. Directions and planes are in the conventional cell, and stand for their equivalents, which together may span more dimensions than one path does. All but the lowest had a lighter search, and so are upper bounds.", "r2SCAN_barriers_by_extent_of_travel_eV": {"within the (0 0 1) plane": 1.59, "in all three dimensions": 2.69}}, "path": {"about": "Structures and energies here are r²SCAN's as relaxed, before the final single points, and energies count from form A. A letter stands for all of a form's copies by symmetry, and a hop may be taken either way. Up to five of the lowest forms are listed, with those on the path. Other atoms than those named may lie well off their sites.", "forms": {"A": {"r2SCAN_energy_eV": 0.0, "is": "Mo between the sites. Nearest to the guest are 6 O at 1.92 to 1.93 Å."}, "B": {"r2SCAN_energy_eV": 0.18, "is": "Mo between the sites. Nearest to the guest are 5 O at 1.78 to 1.89 Å."}, "C": {"r2SCAN_energy_eV": 0.2, "is": "Mo between the sites, with a displaced La atom 3.2 Å from it. Nearest to the guest are 6 O at 1.84 to 2.01 Å."}, "D": {"r2SCAN_energy_eV": 0.43, "is": "Mo between the sites, with a displaced La atom 3.2 Å from it. Nearest to the guest are 5 O at 1.77 to 1.91 Å."}, "E": {"r2SCAN_energy_eV": 0.51, "is": "Mo between the sites. Nearest to the guest are 6 O at 1.88 to 1.98 Å."}, "F": {"r2SCAN_energy_eV": 0.64, "is": "Mo between the sites. Nearest to the guest are 6 O at 1.91 to 1.93 Å."}, "G": {"r2SCAN_energy_eV": 0.84, "is": "Mo between the sites. Nearest to the guest are 5 O at 1.78 to 1.88 Å."}}, "hops": [{"hop": 1, "between": ["A", "G"], "largest_moves": "Mo by 1.6 Å and O by 1.2 Å", "r2SCAN_energies_along_it_eV": [0.0, 0.04, 0.18, 0.26, 0.96, 1.41, 1.59, 1.02, 0.84], "is_the_highest": true}, {"hop": 2, "between": ["G", "F"], "largest_moves": "O by 1.0 Å and Mo by 0.5 Å", "r2SCAN_energies_along_it_eV": [0.84, 0.88, 0.95, 0.79, 0.64]}], "a_sequence_of_hops_that_repeats": [1, 2, 2, 1], "at_the_highest_saddle": "Nearest to the guest are 4 O at 1.77 to 1.78 Å."}, "r2SCAN_as_relaxed_by_sites_in_the_supercell_eV": {"90": 1.49, "240": 1.58, "90, for the larger cell's form and saddle": 1.51}, "structures": {"about": "The cells are the host's r²SCAN ones. The atoms are those within 4.5 Å of the guest, in Å from it, as r²SCAN relaxed them. The saddle needn't lie beside the lowest form.", "space_group": "P-3m1 (164)", "conventional_cell_ang": [[3.936, 0.0, 0.0], [-1.968, 3.408, 0.0], [0.0, 0.0, 6.124]], "supercell_ang": [[15.743, 0.0, 0.0], [-7.872, 13.634, 0.0], [0.0, 0.0, 18.372]], "lowest_form": ["Mo 0.00 0.00 0.00", "O 1.40 0.81 -1.04", "O 1.40 -0.81 1.04", "O 0.00 1.62 1.04", "O -1.40 0.81 -1.04", "O 0.00 -1.62 -1.04", "O -1.41 -0.81 1.03", "La -2.17 -1.25 -2.10", "La 2.15 -1.25 -2.11", "La -0.01 2.49 -2.11", "La -0.01 -2.49 2.11", "La -2.16 1.24 2.11", "La 2.15 1.24 2.13", "O -0.01 -0.01 -3.52", "O -0.01 -0.01 3.52", "O 3.80 2.19 0.87", "O -0.01 4.39 -0.86", "O 3.80 -2.21 -0.86", "O -3.82 2.19 0.86", "O -0.01 -4.40 0.86", "O -3.82 -2.21 -0.85"], "highest_saddle": ["Mo 0.00 0.00 0.00", "O 0.69 -1.48 0.67", "O -0.38 1.23 1.22", "O -1.67 -0.15 -0.58", "O 0.84 0.26 -1.55", "O 2.48 0.95 0.75", "La 1.38 0.19 2.66", "La -1.07 1.62 -2.46", "La 1.09 -2.41 -2.00", "O -0.90 -1.02 3.11", "O -0.80 -3.29 -0.89", "La -2.97 0.05 1.85", "O -1.00 3.32 -0.93", "O -1.09 -1.13 -3.25", "O -2.92 -2.10 0.86", "La 3.09 1.28 -1.65", "La -1.01 -3.34 1.59", "La -2.85 -2.26 -1.62", "La -0.97 3.64 1.58", "O 0.97 2.62 -3.16", "O 1.25 2.48 3.24", "O 2.86 -3.26 -0.83", "O 3.01 -1.06 -3.06"]}, "warnings_in_any_run_including_those_set_aside": {"cutoff_below_recommended": "The cutoff of 420 eV is below the recommended 500 eV.", "changed_orbitals": "An atom's p, d or f electrons moved to other orbitals or atoms between two SCF runs.", "changed_spin": "The magnetic moment of an atom or the cell changed by 0.2 Bohr magnetons between two SCF runs.", "neb_end_point": "The last end point has a residual force of 0.574 eV/Å, so the barrier from this end point is underestimated.", "barrier_in_doubt": "The path is highest at an end point, so it has no barrier, to the accuracy of force_tolerance.", "lost_moment": "An atom or the cell lost its initial magnetic moment."}, "run_times": ["a first look at one charge, with several r²SCAN relaxations side by side, in our DFT code (91 atoms): 931 s on 16 vCPUs (AMD EPYC).", "a stretch of the search, which is many r²SCAN relaxations and elastic bands, in our DFT code, 9 runs (91 to 241 atoms): 2,393 to 6,391 s each on 16 vCPUs (AMD EPYC).", "r²SCAN single point, in our DFT code, 2 runs (91 atoms): 40 to 41 s each on 16 vCPUs (AMD EPYC).", "r²SCAN single point, at the higher cutoff and on the finer mesh, in our DFT code, 5 runs (241 atoms): 132 to 139 s each on 16 vCPUs (AMD EPYC).", "relaxations in r²SCAN and then in HSE06, in our DFT code, 3 runs (91 atoms): 129 to 168 s each on 16 vCPUs (AMD EPYC).", "elastic bands in r²SCAN and then in HSE06, with their ends' relaxations, in our DFT code, 2 runs (91 atoms): 819 to 929 s each on 16 vCPUs (AMD EPYC).", "HSE06 single point, in our DFT code (91 atoms): 82 s on 16 vCPUs (AMD EPYC).", "r²SCAN single points that test a closed shell against spin-polarised states, in our DFT code, 2 runs (91 to 241 atoms): 112 to 605 s each on 16 vCPUs (AMD EPYC).", "r²SCAN and HSE06 single points that test a closed shell against spin-polarised states, in our DFT code (91 atoms): 652 s on 16 vCPUs (AMD EPYC)."]}